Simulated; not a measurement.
{"step": "RuHCl(CO)3* + H* → RuCl(CO)3* + H2*", "face": "Ru(0001)", "about": "Part of a network of reactions for the thermal atomic layer deposition of Ru on itself. The slab was cut from the crystal at rev-vdW-DF2's lattice (a = 2.711, c = 4.276 Å), and is 6.4 Å thick, with its lowest 50% of atoms held. In rev-vdW-DF2's tests of this slab with Cl, CO and an adatom, a finer k-mesh than the energies' moved an energy of adsorption by up to 0.01 eV (0.5%), a wider cell (where the site was the same) by 0.01 eV (0.6%), and more held layers by 0.07 eV (3.3%), where the percentages are of those energies' mean size.", "method": "Plane-wave PAW DFT in our DFT code. rev-vdW-DF2 made the structures and vibrations, from starts that learned potentials proposed, and r²SCAN+rVV10, optB88-vdW and RPBE are single points on those structures. optB88-vdW is close kin to rev-vdW-DF2, so their agreement shows little, and RPBE has no dispersion, so it binds large fragments too weakly. A star marks what is adsorbed. Each fragment is alone in its cell on a clean face, where a film that grows is crowded and rough. Energies are electronic, with no zero-point energy unless they say so. The slab is Ru64, with its lowest 32 atoms held, in a cell of 1.02 nm² by 25 Å, with a dipole correction. Its k-mesh is 2×2 shifted for structures and 3×3 shifted for energies, which are extrapolated from a Gaussian smearing of 0.2 eV. Each energy had a search for lower electronic states. rev-vdW-DF2's also tested for a magnet, and the other methods have spin only where it found one. Wavenumbers are with the slab held still, so by the reduced mass the stretch of a bond to one of its atoms is too low, by up to about half where that atom is much the lighter. Reactants and products are each at their lowest found, and apart, from runs that aren't among those timed here. For a metal complex that any cycle doses, a whole silane, H2, O2, O3 and N2O, that is only among the forms in which it lands from the gas. Atoms count as bonded within 1.22 times the sum of their covalent radii plus 0.1 Å, and hollows of different stacking aren't told apart.", "search": "The learned potential PET-MAD began 18 scans and 40 guesses with the bonds half made, and refined the lowest, which it also tried at 24 other places. Another learned potential climbed from 32 copies of the lowest tops. DFT tried 2 of the lowest paths, and a lower one may exist. Moves between sites and conformers are taken to be faster than the step. One calculator jumped between all these structures, which is the likely cause of any warning on its trajectory's energy.", "known_errors": ["Against 15 barriers of small molecules on Ru, Rh, Ir and NiAl, derived from measurements (three are those of functionals that match molecular beams, one of them RPBE), the mean absolute error was 0.41 eV (46% of the mean size) in rev-vdW-DF2, 0.50 (55%) in r²SCAN+rVV10, 0.35 (39%) in optB88-vdW and 0.16 (18%) in RPBE. On average rev-vdW-DF2 put the 7 from the gas 0.56 eV (77%) too low, the 5 splittings on the surface 0.29 eV (31%) too low and the 3 recombinations 0.28 eV (22%) too high. In rev-vdW-DF2, 29 differences between them of over 0.2 eV (0.87 on average) were 58% off, and 86% had the right sign. So rev-vdW-DF2 missed our pass mark (0.2 eV and 25%, with differences under 50% off and 85% right in sign). RPBE met it. Trends between faces are barely tested. No measured case had a halogen, a precursor or a large ligand, or was on Mo or a silicide.", "In all 26 whole reactions that were checked against tabulated enthalpies (of metal halides, carbonyls and RuO₄), all four methods put the way from the gaseous precursor to the film too far uphill, by a mean 1.6 to 1.9 eV a molecule (47% to 57% of the mean size). Their spread doesn't show this error, and how it's shared among the steps is unknown.", "A random 162 steps were searched again on PET-MAD alone, about three times as hard and from another seed. In rev-vdW-DF2 its top was over 0.1 eV lower (about 14% of a typical barrier) in 24, and that much higher in 11. Only 10 of the lower ones were converged saddles that lead to the products, and those were at most 0.5 eV lower.", "As a test of the program alone, VASP made r²SCAN+rVV10 single points on the same structures for 1099 steps of smaller fragments without spin. Its barriers differed from our DFT code's by a mean 0.004 eV (0.6% of their mean size), and by at most 0.03."], "outcome": "On the lowest proposed path DFT couldn't converge this step's saddle, so the barrier is only an estimate, which may be too high or too low. The top is no stationary point: DFT relaxed it with its reacting coordinates held where PET-MAD's path was highest, and with springs on any other bond within the adsorbate that was about to part. ", "reaction_energy_eV": {"rev-vdW-DF2": 0.13, "r²SCAN+rVV10": 0.16, "optB88-vdW": 0.09, "RPBE": 0.14, "range": "0.07 eV, 54% of their mean size (0.07 eV without RPBE)", "signs": "agree"}, "in_rev-vdW-DF2": {"apart": {"RuHCl(CO)3*": "Ru to 3 Ru; C to 2 Ru; O to 1 Ru; C to 3 Ru; Cl to 1 Ru; H to 1 Ru", "H*": "H to 3 Ru", "RuCl(CO)3*": "Ru to 3 Ru; C to 1 Ru (×2); C to 3 Ru; Cl to 1 Ru", "H2*": "H to 1 Ru (×2)"}, "at_the_top": {"bonds_to_the_slab_Å": {"Ru1–Ru(s)": [2.66, 2.76, 2.78], "C2–Ru(s)": [2.1], "C6–Ru(s)": [2.05], "Cl8–Ru(s)": [2.5, 2.52, 2.68], "H9–Ru(s)": [1.69], "H10–Ru(s)": [1.68]}, "own_bonds_Å": {"Ru1–C2": 1.99, "C2–O3": 1.19, "Ru1–C4": 1.92, "C4–O5": 1.15, "Ru1–C6": 1.94, "C6–O7": 1.22, "Ru1–Cl8": 2.69}, "bader_charge_e": -1.03, "bader_charges_e": {"Ru1": 0.57, "C2": 0.72, "O3": -1.1, "C4": 0.91, "O5": -1.09, "C6": 0.61, "O7": -1.1, "Cl8": -0.45}, "work_function_eV": {"clean": 5.3, "with_it": 5.63}, "d_band_centre_of_the_bonded_atoms_when_clean_eV": -1.46, "largest_move_of_a_slab_atom_Å": 0.07, "wavenumbers_cm-1": "436i 32 45 51 72 87 90 105 112 121 153 192 206 219 343 350 369 380 394 411 422 442 448 466 558 1548 1725 1818 1846 1992", "structure_Å": "Ru1 0.00 0.00 2.23; C2 -1.60 -1.17 2.11; O3 -2.29 -1.87 2.78; C4 0.23 0.01 4.13; O5 0.39 -0.05 5.27; C6 1.28 -1.43 1.91; O7 1.92 -2.39 2.29; Cl8 -1.53 2.21 2.04; H9 2.33 1.56 1.74; H10 3.28 1.98 1.53; Ru(s) -1.56 -0.76 0.05; Ru(s) 1.20 -0.74 -0.03; Ru(s) -0.21 1.62 0.01; Ru(s) -2.91 1.62 0.02; Ru(s) -1.53 3.96 0.02; Ru(s) 2.53 1.62 0.07"}}, "notes": ["Another path has a saddle in rev-vdW-DF2, at +0.92 eV from this top."], "notes_on_the_results": {"doubts": ["RuHCl(CO)3* has a ligand that touches its Ru only by another atom than the usual C, which is 2.70 Å away.", "RuCl(CO)3* has a ligand that touches its Ru only by another atom than the usual C, which is 2.65 Å away."]}, "run_times": ["a search for a fragment's poses with the learned potential PET-MAD (73 atoms): 705 s on 16 vCPUs (Intel Xeon).", "a search for a step's saddles with the learned potential PET-MAD (74 atoms): 1,750 s on 16 vCPUs (Intel Xeon).", "rev-vdW-DF2 search for a saddle and its ends in our DFT code, with the learned potential PET-MAD choosing the steps (74 atoms): 1,116 s on 16 vCPUs (AMD EPYC).", "rev-vdW-DF2 relaxation of a slab in our DFT code (64 atoms): 29 s on 16 vCPUs (AMD EPYC).", "rev-vdW-DF2 single point on a slab in our DFT code, with a search for lower electronic states, 3 runs (64 to 74 atoms): 18 to 969 s each on 16 vCPUs (AMD EPYC, Intel Xeon).", "r²SCAN+rVV10 single point on a slab in our DFT code, with a search for lower electronic states, 2 runs (64 to 74 atoms): 115 to 520 s each on 16 vCPUs (AMD EPYC, Intel Xeon).", "optB88-vdW single point on a slab in our DFT code, with a search for lower electronic states, 2 runs (64 to 74 atoms): 35 to 65 s each on 16 vCPUs (AMD EPYC).", "RPBE single point on a slab in our DFT code, with a search for lower electronic states, 2 runs (64 to 74 atoms): 31 to 116 s each on 16 vCPUs (AMD EPYC, Intel Xeon).", "searches for saddles and their ends with a learned potential, and not DFT (74 atoms): 15 s on one shared H100.", "rev-vdW-DF2 force constants of an adsorbate by finite differences in our DFT code, 2 runs (74 atoms): 928 to 1,377 s each on 16 vCPUs (Intel Xeon)."]}